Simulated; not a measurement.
{"formula": "V2CrNiIr2Al2", "space_group": "P-4m2", "property": "optical response and colour of a metal", "method": {"name": "r²SCAN", "program": "dft", "known_error": "In our tests on 21 metals, its reflectance near 633 nm missed the measured one by 4 percentage points in the median, but by 19 to 28 in copper, TiN and AuAl₂, and in an earlier test by 38 in VN."}, "notes": ["The spectrum is that of independent particles, without local fields or spin–orbit coupling. The free electrons' damping isn't calculated, but taken as 0.1 eV. The transitions between bands are smeared by 0.1 eV, and their lifetimes, which would smooth peaks and dips, are left out.", "A reflectance is a flat surface's at normal incidence, and the colour is that of its mirror reflection in daylight. They and ε are means over polarisations. The film is free-standing and has that mean ε, and the sunlight is AM1.5G. The sphere is far smaller than the wavelength, and a value for a range is a mean over photon energy.", "These are the figures of the magnetic order that is given, and can change much with that order. The plasma energy and colour can be far off if the moments are false.", "The lowest plasmon is taken as the first energy at which ε₁ rises through zero with an ε₂ under 2, or under 5 if that zero is sharp. The strongest peak of energy loss can lie far higher. Over 8 eV ε₁ often grazes zero, so the plasmon can be many eV wide, and another zero could have counted. Its energy hasn't been tested against measurement.", "The remaining notes are on the crystal's structure and ground state.", "r²SCAN puts the magnetic metals Cr, Fe and Co too low in energy beside many of their compounds, so one that has been made can seem unstable, most of all where that element is among its competing phases.", "r²SCAN can give a metal moments that are too large, or that the real one lacks, and can choose the wrong order."], "structure": {"cell": {"a": 4.167, "c": 6.041}, "sites": [["V", "2g", 0, 0.5, 0.2381], ["Cr", "1a", 0, 0, 0], ["Ni", "1c", 0.5, 0.5, 0.5], ["Ir", "1b", 0.5, 0.5, 0], ["Ir", "1d", 0, 0, 0.5], ["Al", "2g", 0, 0.5, 0.7391]], "relaxed_in": "r²SCAN", "starting_structure": "a calculated one from the Open Quantum Materials Database"}, "values": {"unscreened_plasma_energy_of_free_electrons_eV": 3.15, "least_unscreened_plasma_energy_over_polarisations_eV": 2.94, "polarisation_of_plasmon_and_onset": "along c", "lowest_plasmon_eV": 19.95, "interband_onset_eV": null, "reflectance_percent": {"450 nm": 53, "550 nm": 51, "633 nm": 50, "650 nm": 50}, "permittivity_at_633_nm": {"ε1": 13, "ε2": 22}, "interband_ε2": {"0.5 eV": 60, "0.75 eV": 35, "1 eV": 23, "1.25 eV": 20, "1.5 eV": 18, "2 eV": 22, "3 eV": 24, "5 eV": 10}, "colour_CIELAB": {"L*": 77, "a*": 0, "b*": -2, "C*": 2}, "sunlight_absorbed_by_an_opaque_piece_percent": 47, "daylight_through_a_10_nm_film_percent": 18, "width_of_hyperbolic_range_eV": 0.0, "absorption_of_a_small_sphere_in_water_um2_per_um3": {"400 to 700 nm": 8.7, "700 to 1350 nm": 4.9}, "mean_interband_ε2_from_800_to_2500_nm": 29}, "ground_state": {"method": "r²SCAN", "program": "dft", "energy_above_hull_meV_per_atom": 54, "magnetic_order": "ferrimagnetic"}, "notes_on_the_results": {"notes": ["The free electrons' plasma energy is 3.15 eV (2.9 across c and 3.5 along c). The plasmon is given for light polarised along c, where the crystal conducts best. That polarisation's ε₁ first rises through zero at 0.84 eV, but with an ε₂ of 33 that is too damped to count as a plasmon. The lowest zero that is sharp, or has little loss, is the plasmon at 19.95 eV.", "Up to 8 eV, the mean ε₂ of the transitions between bands has a local peak of 24 at 2.6 eV. For light polarised along c, the ε₂ of the transitions between bands is already over 1 at 0.3 eV, the lowest energy that is looked at, so no onset is given. A clear window, in which it stays under 1 just above the plasmon, is looked for only where the plasmon lies under 5 eV.", "The absorption of a small sphere of it in water has no strong, clear peak between 0.5 and 5 eV, but rises to 51 μm² per μm³ by 5 eV. The sphere's plasmon needs ε₁ near −3.5 and a small ε₂.", "From 3.08 eV to 3.26 eV, ε₁ is negative for one polarisation and positive for another, and that is the widest of several such stretches. But to count as hyperbolic it has to be larger in size than ε₂ in both, and no such range is 0.05 eV wide. Within that stretch it comes nearest at 3.16 eV, where ε is −0.60 + 21i across c and 2.0 + 23i along c."]}, "run_times": {"this_property": ["r²SCAN single point with independent-particle optics (8 atoms, 810 k-points, 405-point k-mesh for the optics, 116 bands, k·p interpolation between the k-points, spin-polarised): 2.6 min on 4 vCPUs (AMD EPYC)."]}}